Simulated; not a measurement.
{"formula": "Ag5BiCl12", "space_group": "P-1", "property": "relaxed structure and formation energy", "method": {"name": "r²SCAN+rVV10", "program": "dft", "known_error": "On layered crystals in our tests, it missed measured formation enthalpies by 0.08 eV per atom and volumes by 1.9% on average. Its competing phases and elements may have used any of our builds. Put on one zero, their energies agreed within 0.13 meV per atom in nine of ten, but about one magnetic run in fifty ended in another state."}, "notes": ["The values with spin–orbit coupling rest on a further run, with no atom moved and the spins started along c. All the others leave it out. In our tests on four compounds of Pb, formation energies lay 0.12 eV per atom below measured enthalpies on average without the coupling, and 0.03 below with it.", "The hull is built from a list of measured and predicted phases of these elements, in the same method. Most of those were relaxed by a learned potential and then loosely by DFT, which in a few left the potential's cell as it was.", "In our tests the cohesive energies of 22 transition metals missed by 0.4 eV per atom on average, and a compound carries its elements' errors in proportion.", "Without spin–orbit coupling, which lowers free atoms of Tl, Pb, Bi and Po, the cohesive energy is too high.", "A label such as Ag1 counts that element's sites, in the structure's order.", "The formation energy is relative to fcc Ag, rhombohedral Bi and Cl₂ molecules.", "Our list of phases has no other structure of this formula, so none was compared.", "Without a U, the gap in r²SCAN+rVV10 of a compound with moments on an open d shell can be several times too narrow.", "r²SCAN+rVV10 can choose the wrong magnetic order, or give one to a crystal that really has none."], "caution": "Some of these results are doubtful; see the notes after them.", "values": {"formation_energy_eV_per_atom": -0.707, "energy_above_hull_meV_per_atom": 34, "cohesive_energy_eV_per_atom": 2.6, "band_gap_eV": 0.15, "density_g_per_cm3": 4.36, "volume_Å3_per_atom": 24.83, "magnetic_order": "antiferromagnetic", "kind_of_order_is_decided_in_this_method": false, "net_moment_μB_per_formula_unit": 0.0, "formation_energy_with_spin_orbit_eV_per_atom": -0.683, "band_gap_with_spin_orbit_eV": 0.15, "dimensions_of_bonding": 2, "is_polar": false, "nearest_neighbours_Å": {"Ag–Cl": 2.46, "Bi–Cl": 2.7}, "neighbours": {"Ag1 and Ag2": "6 Cl (4 at 2.49 to 2.59 and 2 at 2.92 to 3.01 Å) [AgCl₆ octahedron, uneven bonds, angles 84 to 97°]", "Ag3": "6 Cl (4 at 2.46 to 2.48 and 2 at 3.02 to 3.04 Å) [AgCl₆ octahedron, uneven bonds, angles 83 to 97°]", "Bi": "6 Cl (2 at 2.70, 2 at 2.71 and 2 at 2.76 Å) [BiCl₆ octahedron, angles 86 to 94°]", "Cl1, Cl4 and Cl5": "3 Ag (2 at 2.46 to 2.49 and 1 at 3.01 to 3.04 Å, the nearest two 96 to 97° apart)", "Cl2": "2 Ag at 2.59 Å and 1 Bi at 2.76 Å", "Cl3 and Cl6": "2 Ag (1 at 2.54 and 1 at 2.92 Å) and 1 Bi at 2.70 to 2.71 Å"}, "shortest_distances_of_other_pairs_Å": {"Ag–Bi": 3.6, "Ag–Ag": 3.67}, "lowest_mixture_of_other_formulas": [{"formula": "Ag3Cl5", "space_group": "C2/m", "share_of_atoms": 0.741, "formation_energy_eV_per_atom": -0.621, "structure_is_by_analogy": true}, {"formula": "BiCl3", "space_group": "Cmc2_1", "share_of_atoms": 0.222, "formation_energy_eV_per_atom": -1.23, "structure_is_from": "our own calculations"}, {"formula": "Cl2", "space_group": "Cmce", "share_of_atoms": 0.037, "formation_energy_eV_per_atom": -0.207, "structure_is_from": "the Materials Project"}], "energy_above_that_mixture_meV_per_atom": 34}, "structure": {"cell": {"a": 6.559, "b": 6.559, "c": 11.717, "alpha": 86.61, "beta": 77.96, "gamma": 65.09}, "sites": [["Ag", "1a", 0, 0, 0], ["Ag", "2i", 0.1748, 0.6735, 0.4994], ["Ag", "2i", 0.3334, 0.3316, 0.9979], ["Bi", "1f", 0.5, 0, 0.5], ["Cl", "2i", -0.0013, 0.2968, 0.1233], ["Cl", "2i", 0.111, 0.3504, 0.6168], ["Cl", "2i", 0.2289, 0.9696, 0.363], ["Cl", "2i", 0.3381, 0.0366, 0.8749], ["Cl", "2i", 0.3265, 0.6283, 0.122], ["Cl", "2i", 0.4219, 0.6838, 0.6377]], "relaxed_in": "r²SCAN+rVV10", "before_relaxation": {"source": "a calculated one from the Alexandria database", "space_group": "P-1", "cell": {"a": 6.743, "b": 6.752, "c": 12.651, "alpha": 87.96, "beta": 78.56, "gamma": 67.47}, "sites": [["Ag", "1a", 0, 0, 0], ["Ag", "2i", 0.1705, 0.67, 0.5001], ["Ag", "2i", 0.3339, 0.3336, 0.9989], ["Bi", "1f", 0.5, 0, 0.5], ["Cl", "2i", 0.0093, 0.2898, 0.1138], ["Cl", "2i", 0.1254, 0.3424, 0.6024], ["Cl", "2i", 0.2405, 0.95, 0.3726], ["Cl", "2i", 0.3261, 0.0441, 0.8849], ["Cl", "2i", 0.3393, 0.6223, 0.1141], ["Cl", "2i", 0.4093, 0.701, 0.6278]]}}, "notes_on_the_results": {"notes": ["DFT reaches this structure both by itself and after a learned potential has taken the relaxation's first steps. No distortion of lower symmetry was looked for, except any that an order of spins or orbitals brings, so the crystal may be unstable against one.", "The lowest orders that were compared lie within 1 meV per magnetic atom of each other, so in this method the crystal would order only below about 10 K, if at all, unless other pairs of spins couple more strongly.", "Through their 6 Cl, Ag1 and Ag3 each share edges with 6 Ag. Through its 6 Cl, Ag2 shares edges with 3 Ag and 3 Bi. Through its 6 Cl, Bi shares edges with 6 Ag.", "The strongest bonds, judged by their lengths, form layers, and the shortest contact between those is Cl–Cl at 3.46 Å.", "The relaxed crystal is itself among the listed phases, one from Alexandria.", "The magnetic order is undecided, since the lowest states are too close to rank with confidence.", "Whether the band gap is direct is left open, since the calculated cell, of 36 atoms, is nearly 6 copies of a smaller one, whose bands it folds together.", "Spin–orbit coupling changes the gap by at most a third, and on average narrows the direct gaps by under a third of the least one, so the bands are taken not to be inverted by it. Its band edges weren't searched for again with spin–orbit coupling, so its gap with that may be too wide."]}, "run_times": {"relaxation_and_ground_state": ["The learned potential PET-MAD, first guess at the structure, which DFT may not use (18 atoms): 8 s on 4 vCPUs (AMD EPYC).", "r²SCAN+rVV10 single point, 35 runs: from 19 s (18 atoms, 24 k-points, spin-polarised) to 1.9 min (18 atoms, 48 k-points, spin-polarised, light settings) on 4 vCPUs, summing to 29 min.", "r²SCAN+rVV10 single point, 7 runs (spin-polarised, light settings): from 3 s (18 atoms, 48 k-points) to 4 s (36 atoms, 32 k-points) on one H100 GPU, summing to 24 s.", "r²SCAN+rVV10 single point, 8 runs (spin-polarised, light settings): from 15 s (36 atoms, 32 k-points) to 50 s (72 atoms, 12 k-points) on 16 vCPUs, summing to 3.7 min.", "r²SCAN+rVV10 relaxation, 4 runs (18 atoms, spin-polarised): from 31 s (32 k-points, 6 steps) to 2.1 min (256 k-points, 4 steps) on 16 vCPUs (AMD EPYC), summing to 4.8 min.", "r²SCAN+rVV10 relaxation, 6 runs (spin-polarised): from 3 s (18 atoms, 40 k-points, 2 steps) to 8 s (36 atoms, 128 k-points, 2 steps) on one H100 GPU, summing to 35 s.", "r²SCAN+rVV10 single point with band energies (36 atoms, 128 k-points, bands at 68 k-points, spin-polarised): 7 s on one H100 GPU.", "r²SCAN+rVV10 single point with band energies, 3 runs (36 atoms, spin-polarised): from 23 s (16 k-points, bands at 14 k-points) to 4.4 min (128 k-points, bands at 15 k-points) on 16 vCPUs, summing to 7.5 min.", "r²SCAN+rVV10+SOC single point with band energies (36 atoms, 16 k-points, bands at 14 k-points): 27 min on 16 vCPUs (Intel Xeon).", "Together these used 13 vCPU-hours and 66 s of an H100."]}}